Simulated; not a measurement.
{"formula": "BaCuFeF7", "space_group": "Cc", "property": "relaxed structure and formation energy", "method": {"name": "r²SCAN+U (U = 2.5 eV on Fe)", "program": "dft", "known_error": "On oxides and halides with a U in our tests, it missed measured formation enthalpies by 0.03 eV per atom and volumes by 1% on average. Its competing phases and elements may have used any of our builds. Put on one zero, their energies agreed within 0.13 meV per atom in nine of ten, but about one magnetic run in fifty ended in another state."}, "notes": ["The hull is built from a list of measured and predicted phases of these elements, in the same method. Most of those were relaxed by a learned potential and then loosely by DFT, which in a few left the potential's cell as it was.", "The energies of the metals with a U, and of O₂, F₂ and Cl₂, each have a shift that is fitted to measured formation enthalpies.", "In our tests on fluorides of Cr and Co, the method favoured the metal's higher valence by about 0.2 eV per metal atom, which bears on the energy above the hull.", "A label such as F1 counts that element's sites, in the structure's order.", "The formation energy is relative to bcc Ba, fcc Cu, Fe's fitted energy and F₂'s fitted energy.", "A real form can lie above another if it is made at high pressure or temperature. DFT can also misrank two forms, as r²SCAN puts rutile above anatase, and hcp Co above bcc.", "Its gap is called direct or indirect in the zone of the magnetic cell, which is twice as large as the crystal's primitive cell and folds its bands.", "r²SCAN+U can choose the wrong magnetic order, or give one to a crystal that really has none."], "caution": "Some of these results are doubtful; see the notes after them.", "values": {"formation_energy_eV_per_atom": -2.896, "energy_above_hull_meV_per_atom": 11, "band_gap_eV": 1.42, "gap_is_direct": true, "least_direct_gap_eV": 1.42, "density_g_per_cm3": 4.91, "volume_Å3_per_atom": 13.18, "magnetic_order": "antiferromagnetic", "kind_of_order_is_decided_in_this_method": true, "net_moment_μB_per_formula_unit": 0.0, "dimensions_of_bonding": 3, "is_polar": true, "nearest_neighbours_Å": {"Cu–F": 1.84, "Fe–F": 1.88, "Ba–F": 2.68}, "neighbours": {"Ba": "12 F at 2.68 to 3.17 Å [BaF₁₂ anticuboctahedron; 1 more F at 3.69 Å]", "Cu": "6 F (5 at 1.84 to 2.12 and 1 at 2.42 Å) [CuF₆ octahedron, uneven bonds, angles 72 to 106°]", "Fe": "6 F at 1.88 to 1.99 Å [FeF₆ octahedron, angles 84 to 97°]", "F1 and F4": "1 Cu at 1.92 to 2.12 Å, 1 Fe at 1.96 to 1.97 Å (Cu–F–Fe 105 to 131°) and 2 Ba at 2.84 to 3.17 Å", "F2": "2 Cu at 1.97 and 2.05 Å (116° apart) and 1 Ba at 2.77 Å", "F3": "1 Fe at 1.88 Å and 2 Ba at 2.70 and 2.77 Å", "F5": "1 Fe at 1.91 Å, 1 Cu at 2.42 Å (Fe–F–Cu 96°) and 2 Ba at 2.82 and 2.92 Å", "F6": "1 Cu at 1.84 Å and 2 Ba at 2.68 and 2.70 Å", "F7": "2 Fe at 1.95 and 1.99 Å (130° apart) and 1 Ba at 3.09 Å"}, "shortest_distances_of_other_pairs_Å": {"Cu–Fe": 3.23, "Cu–Cu": 3.4, "Fe–Fe": 3.57, "Ba–Fe": 3.79, "Ba–Cu": 3.8}, "lowest_mixture_of_other_formulas": [{"formula": "BaFeF5", "space_group": "P2_1/c", "share_of_atoms": 0.7, "formation_energy_eV_per_atom": -3.359, "structure_is_from": "the Materials Project"}, {"formula": "CuF2", "space_group": "P2_1/c", "share_of_atoms": 0.3, "formation_energy_eV_per_atom": -1.847, "structure_is_from": "the Materials Project"}], "energy_above_that_mixture_meV_per_atom": 9}, "measured": ["Measured: volume 13.19 Å³/atom (diffraction)."], "structure": {"cell": {"a": 10.723, "b": 10.044, "c": 5.602, "beta": 119.07}, "sites": [["Ba", "4a", 0, 0.1831, 0], ["Cu", "4a", 0.1891, 0.4039, 0.6271], ["Fe", "4a", 0.3137, 0.1106, 0.8532], ["F", "4a", 0.0093, 0.3182, 0.5206], ["F", "4a", 0.1269, 0.4239, 0.2353], ["F", "4a", 0.1301, 0.046, 0.7508], ["F", "4a", 0.2638, 0.2764, 0.971], ["F", "4a", 0.266, 0.1976, 0.5172], ["F", "4a", 0.3718, 0.4586, 0.7259], ["F", "4a", 0.3728, 0.0463, 0.2291]], "relaxed_in": "r²SCAN+U (U = 2.5 eV on Fe)", "before_relaxation": {"source": "a calculated one from the Open Quantum Materials Database", "space_group": "Cc", "cell": {"a": 10.537, "b": 9.825, "c": 5.541, "beta": 118.75}, "sites": [["Ba", "4a", 0, 0.1877, 0], ["Cu", "4a", 0.1911, 0.3967, 0.63], ["Fe", "4a", 0.3147, 0.11, 0.8585], ["F", "4a", 0.0067, 0.3058, 0.5119], ["F", "4a", 0.1295, 0.4304, 0.2469], ["F", "4a", 0.1317, 0.0426, 0.763], ["F", "4a", 0.259, 0.2799, 0.9824], ["F", "4a", 0.2634, 0.1959, 0.5136], ["F", "4a", 0.3796, 0.4565, 0.738], ["F", "4a", 0.3845, 0.0509, 0.2494]]}}, "notes_on_the_results": {"notes": ["DFT reaches this structure both by itself and after a learned potential has taken the relaxation's first steps. No distortion of lower symmetry was looked for, except any that an order of spins or orbitals brings, so the crystal may be unstable against one.", "Through its 12 F, Ba shares faces with 1 Cu and 1 Fe, edges with 4 Ba, 2 Cu and 2 Fe, and corners with 2 Ba, 3 Cu and 3 Fe. Through its 6 F, Cu shares a face with 1 Ba, edges with 2 Ba and 1 Fe, and corners with 3 Ba, 2 Cu (Cu–F–Cu 116°) and 1 Fe. Through its 6 F, Fe shares a face with 1 Ba, edges with 2 Ba and 1 Cu, and corners with 3 Ba, 1 Cu and 2 Fe (Fe–F–Fe 130°).", "The crystal lies 11 meV per atom above another structure of this formula, one from the Materials Project in space group C2. That structure has a formation energy of −2.907 eV per atom and 13.1 Å³ per atom, and is listed with 20 atoms in its primitive cell. On its own mesh of k-points, that structure's gap is 1.4 eV in r²SCAN+U (a full calculation may find another magnetic order, and a gap that differs by about 1 eV).", "The relaxed crystal is itself among the listed phases, one from the Materials Project, and the Materials Project or the COD lists a sample in its space group.", "Occupations of the d shells' natural orbitals, out of 1 for each spin, with U = 2.5 eV on Fe: Fe, majority 0.99 × 5 and minority 0.21, 0.20, 0.09, 0.08, 0.07.", "The crystal has moments on Cu, which has no U, and in our tests on such compounds the gap in r²SCAN+U was typically a third of HSE06's."]}, "run_times": {"relaxation_and_ground_state": ["The learned potential PET-OMat, first guess at the structure, which DFT may not use (20 atoms): 11 s on 4 vCPUs (AMD EPYC).", "r²SCAN+U single point, 9 runs (20 atoms): from 25 s (36 k-points, light settings) to 49 s (36 k-points, spin-polarised) on 4 vCPUs (AMD EPYC), summing to 5.6 min.", "r²SCAN+U single point, 16 runs (spin-polarised): from 15 s (20 atoms, 36 k-points, light settings) to 1.9 min (40 atoms, 84 k-points) on 16 vCPUs (AMD EPYC), summing to 8.4 min.", "r²SCAN+U relaxation, 3 runs (spin-polarised): from 28 s (20 atoms, 36 k-points, 6 steps) to 59 s (40 atoms, 20 k-points, 7 steps) on 16 vCPUs (AMD EPYC), summing to 2.0 min.", "r²SCAN+U single point with band energies, 2 runs (40 atoms, 84 k-points, spin-polarised): 1.7 min (bands at 14 k-points) and 3.4 min (bands at 75 k-points) on 16 vCPUs (AMD EPYC).", "Together these used 4.5 vCPU-hours."]}}